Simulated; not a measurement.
{"formula": "FeNi4Pt3", "space_group": "Immm", "property": "plasma frequency and Fermi velocity", "method": {"name": "r²SCAN", "program": "The DFT code and BoltzTraP2 26.3.1", "known_error": "In our tests on 28 metals, its plasma frequencies missed the measured ones by 13% in the median and were mostly too high, most of all in the magnets Fe and FeSn, at 1.7 and 2.6 times the measured."}, "notes": ["BoltzTraP2 interpolated the bands from 6084 irreducible k-points. The sums over the Fermi surface are at 300 K, without spin–orbit coupling. The plasma frequency is Drude's, unscreened. All electrons are taken to have one mean free path λ, which isn't calculated. Correlations that make electrons heavier are left out.", "These are the figures of the magnetic order that is given, and can change much with that order.", "The remaining notes are on the crystal's structure and ground state.", "r²SCAN puts the magnetic metals Cr, Fe and Co too low in energy beside many of their compounds, so one that has been made can seem unstable, most of all where that element is among its competing phases.", "r²SCAN can give a metal moments that are too large, or that the real one lacks, and can choose the wrong order."], "values": {"plasma_frequency_eV": 5.09, "rms_fermi_velocity_1e5_m_per_s": 3.87, "resistivity_times_mean_free_path_1e-16_ohm_m2": 10.1, "lowest_plasma_frequency_eV": 4.71, "highest_plasma_frequency_eV": 5.51, "resistivity_times_mean_free_path_along_best_axis_1e-16_ohm_m2": 8.57, "resistivity_times_mean_free_path_along_worst_axis_1e-16_ohm_m2": 13.0, "spin_polarisation_of_current_percent": 46}, "structure": {"cell": {"a": 3.629, "b": 3.774, "c": 14.84}, "sites": [["Fe", "2a", 0, 0, 0], ["Ni", "4i", 0, 0, 0.2527], ["Ni", "4j", 0.5, 0, 0.3704], ["Pt", "2c", 0.5, 0.5, 0], ["Pt", "4j", 0.5, 0, 0.1309]], "relaxed_in": "r²SCAN", "starting_structure": "a calculated one from the Alexandria database"}, "ground_state": {"method": "r²SCAN", "program": "dft", "energy_above_hull_meV_per_atom": 17, "magnetic_order": "ferromagnetic"}, "notes_on_the_results": {"notes": ["The plasma frequency is 5.51 eV along a, 5.01 along b and 4.71 along c, with a root mean square of 5.09.", "The resistivity times λ is 8.57 × 10⁻¹⁶ Ω m² along a, 9.65 along b and 13.0 along c, with a harmonic mean of 10.1.", "The mean plasma frequency is 4.34 eV for the majority spin and 2.65 eV for the minority spin, which add in squares. In these sums the two spins have 0.11 and 0.73 states per eV and atom, with root-mean-square velocities of 9.02 and 2.17 × 10⁵ m/s. With one relaxation time, the current's spin polarisation is 46%, in favour of the majority spin."]}, "run_times": {"this_property": ["r²SCAN single point with band energies, 26 runs (8 atoms, 1,125 k-points, spin-polarised): from 21 s (bands at 468 k-points) to 38 s (bands at 322 k-points) on 16 vCPUs (AMD EPYC), summing to 12 min.", "BoltzTraP2, band interpolation and Boltzmann transport, 4 runs (8 atoms): from 41 s (17 bands, 322 irreducible k-points) to 78 s (17 bands, 2,236 irreducible k-points) on 4 vCPUs (AMD EPYC), summing to 3.5 min.", "BoltzTraP2, band interpolation and Boltzmann transport (8 atoms, 17 bands, 6,084 irreducible k-points): 3.3 min on 32 vCPUs (AMD EPYC).", "Together these used 5.2 vCPU-hours."]}}